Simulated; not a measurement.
{"formula": "Sr4AuN", "space_group": "I4_1/a", "property": "electric field gradients and quadrupole couplings", "method": {"name": "r²SCAN", "program": "dft", "known_error": "These runs use's own PAW data, which differ from the ground state's."}, "notes": ["The gradients are for atoms at rest. Vzz is the tensor's principal value of largest size. A coupling is the size of eQVzz/h, for the isotope's tabulated quadrupole moment Q (Stone, IAEA, INDC(NDS)-0833, 2021).", "Spin–orbit coupling is left out, which can move the gradients at and beside Au. In our tests it moved some heavy elements' by next to nothing, and Bi's in Bi₂Se₃ by over half."], "caution": "Some of these results are doubtful; see the notes after them.", "structure": {"origin_choice": 2, "cell": {"a": 7.193, "c": 15.477}, "sites": [["Sr", "16f", 0.1562, 0.0038, 0.7036], ["Au", "4a", 0, 0.25, 0.125], ["N", "4b", 0, 0.25, 0.625]], "relaxed_in": "r²SCAN", "starting_structure": "a calculated one from the Alexandria database"}, "values": {"sites": {"Sr": {"Vzz_1e21_V_per_m2": -13.0, "asymmetry": 0.42, "isotope": "87Sr", "quadrupole_coupling_size_MHz": 95.7, "highest_NQR_line_MHz": 15.7}, "Au": {"Vzz_1e21_V_per_m2": 8.61, "asymmetry": 0.0, "Vzz_axis": "along c", "isotope": "197Au", "quadrupole_coupling_size_MHz": 114, "highest_NQR_line_MHz": 56.9}, "N": {"Vzz_1e21_V_per_m2": 1.6, "asymmetry": 0.0, "isotope": "14N", "quadrupole_coupling_size_MHz": 0.79, "highest_NQR_line_MHz": 0.593}}}, "ground_state": {"method": "r²SCAN", "program": "dft", "energy_above_hull_meV_per_atom": 102, "magnetic_order": "none", "kind_of_order_is_decided_in_this_method": false}, "notes_on_the_results": {"notes": ["By Löwdin's projections in the DFT code, Au's d orbitals hold 9.70 electrons, and dxy + dx²−y² − (dxz + dyz)/2 − dz² is 0.00, with z along the axis of Vzz. These counts move charge from anions to cations, so they compare only between sites with like neighbours, and to about 0.03 electron. A positive imbalance makes Vzz more positive, but uneven p orbitals, which aren't counted, often outweigh it.", "The gradient at Au is less sure than the known error says. Those of linear gold(I) were 11 to 38% too small, and those of square-planar gold(III) up to 1.9 mm/s off, most of all where the measured one is near zero.", "At Sr and N, a coarser mesh of k-points may change the gradient by up to a quarter, or by 0.04 × 10²¹ V/m² where it is small."]}, "run_times": {"this_property": ["r²SCAN single point with electric field gradients (12 atoms, 600 k-points): 2.3 min on 4 vCPUs (Intel Xeon).", "r²SCAN single point with electric field gradients on a coarser k-mesh as a check (12 atoms, 245 k-points): 71 s on 4 vCPUs (Intel Xeon).", "r²SCAN single point (12 atoms, 245 k-points): 8 s on 16 vCPUs (AMD EPYC).", "Together these used 16 vCPU-minutes."]}}